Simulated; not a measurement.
{"formula": "La2Zn4AlSi3", "space_group": "P-4m2", "property": "relaxed structure and formation energy", "method": {"name": "r²SCAN", "program": "dft", "known_error": "On alloys and other crystals with few anions or none in our tests, it missed measured formation enthalpies by 0.05 eV per atom and volumes by 1.5% on average. Its competing phases and elements may have used any of our builds. Put on one zero, their energies agreed within 0.13 meV per atom in nine of ten, but about one magnetic run in fifty ended in another state."}, "notes": ["A learned potential took the relaxation's first steps, and DFT finished it. No distortion of lower symmetry was looked for, except any that an order of spins or orbitals brings, so the crystal may be unstable against one.", "The hull is built from a list of measured and predicted phases of these elements, in the same method. Most of those were relaxed by a learned potential and then loosely by DFT, which in a few left the potential's cell as it was.", "The states at the Fermi level are averaged over about 0.1 eV.", "A label such as Zn1 counts that element's sites, in the structure's order.", "The formation energy is relative to double hcp La, hcp Zn, fcc Al and diamond Si.", "Our list of phases has no other structure of this formula, so none was compared."], "structure": {"cell": {"a": 4.276, "c": 10.317}, "sites": [["La", "2g", 0, 0.5, 0.2487], ["Zn", "1a", 0, 0, 0], ["Zn", "1b", 0.5, 0.5, 0], ["Zn", "2g", 0, 0.5, 0.6332], ["Al", "1c", 0.5, 0.5, 0.5], ["Si", "1d", 0, 0, 0.5], ["Si", "2g", 0, 0.5, 0.8679]], "relaxed_in": "r²SCAN", "before_relaxation": {"source": "a calculated one from the Alexandria database", "space_group": "P-4m2", "cell": {"a": 4.283, "c": 10.414}, "sites": [["La", "2g", 0, 0.5, 0.249], ["Zn", "1a", 0, 0, 0], ["Zn", "1b", 0.5, 0.5, 0], ["Zn", "2g", 0, 0.5, 0.6333], ["Al", "1c", 0.5, 0.5, 0.5], ["Si", "1d", 0, 0, 0.5], ["Si", "2g", 0, 0.5, 0.8669]]}}, "values": {"formation_energy_eV_per_atom": -0.474, "energy_above_hull_meV_per_atom": 27, "cohesive_energy_eV_per_atom": 3.61, "band_gap_eV": 0.0, "states_at_fermi_level_per_eV_per_atom": 0.28, "unenhanced_sommerfeld_coefficient_mJ_per_K2_per_mol_of_atoms": 0.66, "density_g_per_cm3": 5.73, "volume_Å3_per_atom": 18.86, "magnetic_order": "none", "dimensions_of_bonding": 3, "is_polar": false, "nearest_neighbours_Å": {"Zn–Si": 2.42, "Zn–Al": 2.54, "La–Si": 3.25}, "neighbours": {"La": "6 Si (4 at 3.25 and 2 at 3.36 Å), 8 Zn (4 at 3.26 and 4 at 3.34 Å) and 2 Al at 3.36 Å [1 more Si at 3.93 Å]", "Zn1 and Zn2": "4 Si at 2.54 Å, 4 Zn at 3.02 Å and 4 La at 3.34 Å", "Zn3": "3 Si (1 at 2.42 and 2 at 2.54 Å), 2 Al at 2.54 Å and 4 La at 3.26 Å", "Al": "4 Zn at 2.54 Å, 4 Si at 3.02 Å and 4 La at 3.36 Å [distorted cuboctahedron]", "Si1": "4 Zn at 2.54 Å, 4 Al at 3.02 Å and 4 La at 3.36 Å [distorted cuboctahedron]", "Si2": "5 Zn (1 at 2.42 and 4 at 2.54 Å) and 4 La at 3.25 Å"}, "lowest_mixture_of_other_formulas": [{"formula": "La2Zn6Si3", "space_group": "P-62m", "share_of_atoms": 0.66, "formation_energy_eV_per_atom": -0.476, "structure_is_by_analogy": true}, {"formula": "LaAl2Si2", "space_group": "P-3m1", "share_of_atoms": 0.2, "formation_energy_eV_per_atom": -0.459, "structure_is_from": "the Materials Project"}, {"formula": "La3Zn2Si4", "space_group": "C2/m", "share_of_atoms": 0.09, "formation_energy_eV_per_atom": -0.773, "structure_is_from": "Alexandria"}, {"formula": "LaZn2Al2", "space_group": "I4/mmm", "share_of_atoms": 0.05, "formation_energy_eV_per_atom": -0.507, "structure_is_from": "the Materials Project"}], "energy_above_that_mixture_meV_per_atom": 27}, "notes_on_the_results": {"notes": ["No lower state came from starting with parallel or opposed spins."]}, "run_times": {"relaxation_and_ground_state": ["The learned potential PET-MAD, first guess at the structure, which DFT may not use (10 atoms): 11 s on 4 vCPUs (AMD EPYC).", "r²SCAN single point, 8 runs (10 atoms): from 10 s (192 k-points, light settings) to 24 s (192 k-points, spin-polarised, light settings) on 4 vCPUs (AMD EPYC), summing to 2.3 min.", "r²SCAN single point, 4 runs (20 atoms, spin-polarised, light settings): from 9 s (98 k-points) to 15 s (96 k-points) on 16 vCPUs (AMD EPYC), summing to 48 s.", "r²SCAN relaxation (10 atoms, 196 k-points, 5 steps): 21 s on 4 vCPUs (AMD EPYC).", "r²SCAN single point with band energies (10 atoms, 256 k-points, bands at 126 k-points): 10 s on 16 vCPUs (AMD EPYC).", "Together these used 27 vCPU-minutes."]}}